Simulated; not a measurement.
{"formula": "LiCuZn6", "space_group": "Pmm2", "property": "Bader charges", "method": {"name": "r²SCAN, with Bader's analysis of the density", "program": "our DFT code", "known_error": "In our tests on over 100 crystals, our DFT code's and VASP's mean charges of an element differed by 0.01 e in the median, and by about 0.3 e at most, in perchlorates, where our DFT code's match a calculation with all the electrons."}, "notes": ["Sites are numbered by element in the order of the structure's list, and are given only where an element's atoms differ by 0.05 e or more.", "A Bader charge is not an oxidation state: in a salt it's usually smaller, and in an alloy it also counts how the atoms share the space.", "Our own script averages the atoms' charges, and gives any maximum of the density on a bond between two like atoms of a non-metal or metalloid to those atoms.", "Electrons between the atoms, as in an electride, count as an atom's unless the density has a maximum there."], "structure": {"cell": {"a": 4.254, "b": 5.409, "c": 4.667}, "sites": [["Li", "1a", 0, 0, 0], ["Cu", "1d", 0.5, 0.5, 0.323], ["Zn", "1b", 0, 0.5, 0.003], ["Zn", "1c", 0.5, 0, 0.3415], ["Zn", "2g", 0, 0.2549, 0.5005], ["Zn", "2h", 0.5, 0.2531, 0.8377]], "relaxed_in": "r²SCAN", "starting_structure": "a calculated one from the Open Quantum Materials Database"}, "values": {"mean_charges_e": {"Li": 0.84, "Cu": -0.18, "Zn": -0.11}, "charges_of_unlike_sites_e": {"Zn1": -0.14, "Zn2": -0.08, "Zn3": -0.11, "Zn4": -0.11}, "mean_basin_volumes_Å3": {"Li": 3.2, "Cu": 13.4, "Zn": 15.1}}, "ground_state": {"method": "r²SCAN", "program": "our DFT code", "energy_above_hull_meV_per_atom": 16, "magnetic_order": "none"}, "run_times": {"this_property": ["Our DFT code, r²SCAN single point with Bader charges (8 atoms, 864 k-points): 68 s on 4 vCPUs (Intel Xeon)."]}}